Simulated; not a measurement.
{"formula": "HgBeSe2", "space_group": "I-42d", "property": "large polarons", "method": {"name": "r²SCAN, by Fröhlich's model and Feynman's solution of it, from the band masses, the Born charges and the vibrations at Γ", "program": "dft", "known_error": "In our tests on six simple semiconductors and halides, the electrons' coupling lay within 20% of the value that follows from measurements in five (listed by Devreese, arXiv:cond-mat/0004497) and was half of it in CuCl (whose measured phonon we took from memory), and holes, edges of d or f bands and compounds of Pb, Bi or Po weren't tested."}, "notes": ["Spin–orbit coupling is left out. Where an edge is made of the levels of Hg or Se, other than s levels, it can change that carrier's mass severalfold, and the other values change with the mass.", "Masses are in electron masses, at the polar phonons' energy from each band edge, and α is the Fröhlich coupling. The model leaves out short-range forces, which can trap a carrier whatever its α.", "The remaining notes are on the crystal's structure and ground state.", "The gap in r²SCAN is typically 20 to 30% too narrow, by our tests."], "caution": "Some of these results are doubtful; see the notes after them.", "values": {"electron_frohlich_coupling": 0.7, "electron_polaron_binding_meV": 13, "electron_polaron_mass_m_e": 0.17, "hole_frohlich_coupling": 1.2, "hole_polaron_binding_meV": 23, "hole_polaron_mass_m_e": 0.62, "mean_longitudinal_polar_phonon_meV": 19}, "structure": {"cell": {"a": 5.743, "c": 10.849}, "sites": [["Hg", "4a", 0, 0, 0], ["Be", "4b", 0, 0, 0.5], ["Se", "8d", 0.3128, 0.25, 0.125]], "relaxed_in": "r²SCAN", "starting_structure": "a calculated one from the Alexandria database"}, "ground_state": {"method": "r²SCAN", "program": "dft", "energy_above_hull_meV_per_atom": 30, "magnetic_order": "none"}, "notes_on_the_results": {"notes": ["ε∞ is 7.88 and ε₀ is 15.5, and 1/ε∞ − 1/ε₀, as a mean over directions, is 0.0621. The longitudinal polar modes that screen most lie between 7 and 61 meV. One mean stands for them only roughly.", "Electrons, at Γ: the conductivity mass is 0.15, and α uses ⟨√m⟩² = 0.14. Summed over the polar modes, α is 0.70, and with a mean phonon of 18 meV the length √(ħ/2mω) is 37.7 Å. The polaron is bound by 13.1 meV, and its mass is 0.17.", "Holes, at Γ: the conductivity mass is 0.47, and α uses ⟨√m⟩² = 0.47. Summed over the polar modes, α is 1.20, and with a mean phonon of 19 meV the length √(ħ/2mω) is 20.7 Å. The polaron is bound by 23.0 meV, and its mass is 0.62. With the band's anisotropy, the coupling adds to the polaron's mass, to first order, as α = 1.52 would in a round band. By direction and band, the masses run from about 0.16 to 0.76 or more, so one mass stands for them only roughly.", "Each band within 0.12 eV of an edge is calculated out to 0.4 Å⁻¹ from it, and interpolated smoothly between the calculated directions. The conductivity mass is from the carriers' mean squared speed in those bands, by Boltzmann's weights. Their kT is set to two fifths of the phonons' energy, so that a parabolic band's current would be carried at that energy.", "For the coupling and the range of masses, a band is taken as a parabola in each direction, which understates α and the polaron's mass where it flattens further out. Where it doesn't reach the phonons' energy, the parabola is fitted where it comes nearest to that, and is rough. In the coupling, a split-off band counts by its Boltzmann factor at 300 K, or is left out if it's over 0.04 eV away and flat in some direction. A polaron's mass is the conductivity mass times the factor that Feynman's whole solution gives for the ellipsoid that best fits its band.", "With so narrow a calculated gap, ε∞ and a light band's mass can be far off, and the polarons' values with them."]}, "run_times": {"this_property": ["r²SCAN DFPT Γ-point phonons, permittivity and Born charges with their ground state (8 atoms, 147 k-points, further k-points of its own for the field's response): 46 s on 16 vCPUs (AMD EPYC).", "r²SCAN single point with band energies (8 atoms, 75 k-points, bands at 49 k-points): 16 s on 4 vCPUs (AMD EPYC).", "Together these used 13 vCPU-minutes."]}}